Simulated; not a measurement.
{"film": "amorphous Ta₂O₅", "guest": "Tl", "method": "Plane-wave PAW DFT in our DFT code, at Γ, in fixed periodic cells with one added atom of the guest. Many starts were proposed by a learned potential, and r²SCAN found every structure here, with a cutoff of 330 eV, coarse grids and a held total spin. Energies are single points at those structures, with a free spin and the program's search for lower electronic states, in r²SCAN, r²SCAN+rVV10 and PBEsol at 570 eV, and in HSE06 and DD-PBE0 at 510 eV. (The cutoffs are smooth, and the program's warnings quote their upper ends, 10% higher.) Another method may prefer another site, spin or path than r²SCAN's. DD-PBE0 is PBE0 with 1/ε∞ of exact exchange, here 0.23. A full shell with a wide gap was tested for a magnetic state only in r²SCAN. There is no spin–orbit coupling, and no thermal or zero-point term. A cell's highest filled and lowest empty Kohn–Sham levels are given where they lie at the guest, shifted for its images, which can put them outside the gap.", "cells": "The film is modelled by 6 periodic cells, with no surface, which were chosen from 8 for a low energy and a wide gap. First the learned potential PET-MAD-S 1.6 quenched them from the melt at a median rate of about 70 K/ps, with springs to keep hot anions from pairing. r²SCAN, in an earlier build of our DFT code, then aged each by keeping whichever of over 100 local disturbances lowered it, and r²SCAN+rVV10 relaxed it to zero stress. This record uses 3 of them.", "check_against_measurements": "We found no measured energy of solution or charge level to check these against. Ten ions' bonds in silica, two silicate glasses and As₂Se₃ were a mean of 3.7% from those in X-ray absorption, and mostly too long, which missed our mark of 3%. The measured ions have compensating charges nearby, which these lack, and six are in a glass of another composition.", "known_errors": "Cells scatter by a median 0.14 eV, and in 10 trials another seed's first search moved the stablest energy by a mean of 0.15 eV (each about 6% of a typical one), and at worst by 0.65 eV. In cells four times as large, 9 energies at charge +1 moved by a mean of 0.02 eV (about 1%), 16 at +2 by 0.10 eV (2%), and 10 at higher charges by 0.25 eV (5%), and at worst by 0.53 eV. About a tenth of charged sites have a potential that is centred away from the guest, and can be further off. VASP's r²SCAN, at the same structures, differed from 21 energies of solution by a mean of 0.04 eV (1.5%). A search twice as hard found a site over 0.1 eV lower for 16 of 81 charges, and ended that much higher for 3. Real films have rarer and deeper sites, and other defects, than a few small cells do, and their density may differ.", "film_alone": {"atoms_in_a_cell": {"O": 75, "Ta": 30}, "density_g_per_cm3": 7.82, "r²SCAN_permittivity_at_Γ_as_a_median_of_three_cells": {"static": 22.33, "optical": 4.35}, "gap_at_Γ_eV": {"r²SCAN": 3.74, "r²SCAN+rVV10": 3.73, "PBEsol": 3.27, "HSE06": 4.81, "DD-PBE0": 5.39}}, "definitions": "An energy of solution is that of moving one atom from its own crystal (hcp Tl, relaxed in each semilocal method on a dense mesh), or from the vacuum, to the lowest site found in a cell. Any electrons go to or from the middle of that method's gap. A real contact sets another Fermi level, and each eV higher adds the charge × 1 eV, so a negative energy needn't mean that the metal dissolves. A charge is the whole cell's, and needn't be the guest's oxidation state. Its images are corrected by Kumagai and Oba's scheme. Charges from 0 to +3 were tried. A learned potential relaxed over 100 starts in a cell, in its voids and its bonds, and at each charge r²SCAN relaxed the lowest few and some others. In cell 1 r²SCAN also started from low sites found there for Ir, Sn and Cs. In cell 2 r²SCAN also started from low sites found there for Sn and Bi. In cell 3 r²SCAN also started from low sites found there for Ca, W and In. The guest replaces no atom, so a slow reaction with the film could end lower. A charge has values only if r²SCAN leaves no loose electron, hole or spin in the film in at least half of the cells, though the film's own bonds may take up or give a pair of electrons. A level under 0 or over the gap lies in a band. Two of the film's atoms count as bonded up to 0.33 Å over their covalent radii's sum, unless both are Si, Ge, B or P and they share two or more N, O or C neighbours. A bond is listed as broken or made only if their distance also changes by over 0.5 Å, and a metal's contacts with metals, Si or Ge aren't listed.", "stablest_charge_at_mid-gap": {"r²SCAN": "+1", "r²SCAN+rVV10": "+1", "PBEsol": "+1", "HSE06": "+1", "DD-PBE0": "+1"}, "its_mean_energy_of_solution_eV": {"from_its_crystal": {"r²SCAN": -0.96, "r²SCAN+rVV10": -1.2, "PBEsol": -0.77}, "from_the_free_atom": {"r²SCAN": -3.04, "r²SCAN+rVV10": -3.56, "PBEsol": -3.16, "HSE06": -2.81, "DD-PBE0": -2.8}}, "references'_moments_μB": {"the_free_atom": 1.0}, "mean_charge_levels_over_the_valence_edge_eV": {"r²SCAN": {"+3/+1": 0.88}, "r²SCAN+rVV10": {"+3/+1": 0.88}, "PBEsol": {"+3/+1": 0.7}, "HSE06": {"+3/+1": 1.61}, "DD-PBE0": {"+3/+1": 1.89}}, "methods_agree_on": {"the_stablest_charge": true, "the_sign_from_its_crystal": true, "the_sign_from_the_free_atom": true}, "by_charge": {"+1": {"mean_from_its_crystal_eV": {"r²SCAN": -0.96, "r²SCAN+rVV10": -1.2, "PBEsol": -0.77}, "mean_from_the_free_atom_eV": {"r²SCAN": -3.04, "r²SCAN+rVV10": -3.56, "PBEsol": -3.16, "HSE06": -2.81, "DD-PBE0": -2.8}, "r²SCAN_lowest_sites": {"cell 1": {"from_its_crystal_eV": -1.29, "charge_correction_in_that_eV": 0.09, "film's_bonds_changed": {"broken": {"Ta–O": 4}, "made": {"Ta–O": 5}}, "neighbours_Å": "O 2.58", "guest's_Bader_charge_e": 0.83, "cell's_moment_μB": 0, "atoms_within_3.6_Å_of_the_guest_xyz": "O 0.81 2.44 0.28; O 2.50 -1.09 -0.13; O 1.65 0.51 -2.29; O -2.39 0.32 -1.73; O -1.58 -2.22 -1.32; O -0.88 2.37 -1.82; O 1.27 -1.39 2.50; O -0.10 1.37 2.89; O 2.37 0.90 2.05; O -1.81 2.51 1.14; O 1.23 -2.23 -2.11; O -0.65 -2.80 1.89; O -2.89 -1.93 0.70; Ta -0.94 3.46 -0.21"}, "cell 2": {"from_its_crystal_eV": -0.86, "charge_correction_in_that_eV": 0.08, "film's_bonds_changed": "none", "neighbours_Å": "O 2.56, O 2.59, O 2.70", "guest's_Bader_charge_e": 0.84, "cell's_moment_μB": 0, "highest_filled_level": {"over_the_film's_valence_edge_eV": 0.41, "share_on_the_guest": 0.42}, "atoms_within_3.6_Å_of_the_guest_xyz": "O -2.16 1.16 -0.72; O -0.05 -2.39 1.00; O 0.06 2.65 -0.53; O 1.00 -1.02 -2.32; O 2.46 1.18 0.42; O -2.34 -0.88 1.42; O 0.90 0.50 2.88; O 2.92 -1.04 -0.57; O -1.63 1.76 2.17; Ta 1.84 2.98 0.07; Ta -2.08 -2.73 0.96"}, "cell 3": {"from_its_crystal_eV": -0.72, "charge_correction_in_that_eV": 0.08, "film's_bonds_changed": "none", "neighbours_Å": "O 2.56", "guest's_Bader_charge_e": 0.8, "cell's_moment_μB": 0, "atoms_within_3.6_Å_of_the_guest_xyz": "O 0.20 0.87 2.40; O -0.87 -1.85 -1.94; O 2.05 -1.77 -0.92; O -1.59 1.70 -1.77; O -0.92 -2.83 0.51; O -1.86 2.23 0.85; O 1.11 1.97 -2.18; O 2.58 -0.37 1.93; O 0.48 -2.18 2.47; O 3.24 0.52 -0.69; Ta -0.37 1.27 -3.17; O -3.24 -1.09 -0.31; Ta -0.85 2.41 2.38; Ta 0.87 -2.51 -2.35; Ta 1.16 -0.72 3.32"}}}, "+2": {"mean_from_its_crystal_eV": {"r²SCAN": 0.45, "r²SCAN+rVV10": 0.2, "PBEsol": 0.61}, "mean_from_the_free_atom_eV": {"r²SCAN": -1.63, "r²SCAN+rVV10": -2.15, "PBEsol": -1.78, "HSE06": -1.52, "DD-PBE0": -1.5}, "r²SCAN_lowest_sites": {"cell 1": {"from_its_crystal_eV": 0.21, "charge_correction_in_that_eV": 0.28, "film's_bonds_changed": {"broken": {"Ta–O": 4}, "made": {"Ta–O": 5}}, "neighbours_Å": "O 2.29, O 2.33, O 2.54", "guest's_Bader_charge_e": 1.22, "cell's_moment_μB": 1.0, "guest's_Hirshfeld_moment_μB": 0.43, "highest_filled_level": {"over_the_film's_valence_edge_eV": 0.05, "share_on_the_guest": 0.36}, "lowest_empty_level": {"over_the_film's_valence_edge_eV": 0.8, "share_on_the_guest": 0.42}, "atoms_within_3.6_Å_of_the_guest_xyz": "O 0.57 2.09 0.71; O 1.40 0.24 -1.85; O 2.18 -1.27 0.30; O -2.46 0.04 -1.24; O -1.09 2.12 -1.38; O -1.72 -2.44 -0.81; O 1.04 -2.48 -1.68; O 2.15 0.63 2.49; O -2.05 2.24 1.57; Ta -1.22 3.23 0.23; O -0.34 1.09 3.32; Ta 2.63 -1.40 -1.85; O 1.04 -1.66 2.96"}, "cell 2": {"from_its_crystal_eV": 0.28, "charge_correction_in_that_eV": 0.28, "film's_bonds_changed": {"made": {"Ta–O": 1}}, "neighbours_Å": "O 2.30, O 2.47, O 2.51, O 2.59, O 2.67", "guest's_Bader_charge_e": 1.27, "cell's_moment_μB": 1.0, "guest's_Hirshfeld_moment_μB": 0.41, "highest_filled_level": {"over_the_film's_valence_edge_eV": 0.44, "share_on_the_guest": 0.37}, "lowest_empty_level": {"over_the_film's_valence_edge_eV": 1.07, "share_on_the_guest": 0.4}, "atoms_within_3.6_Å_of_the_guest_xyz": "O -1.97 0.95 -0.70; O 0.02 -2.27 0.97; O 0.13 2.47 -0.42; O 1.00 -0.99 -2.18; O 2.41 1.06 0.43; O -2.18 -0.85 1.49; O 0.93 0.43 2.83; O 2.96 -1.14 -0.52; O -1.55 1.74 2.25; Ta 1.94 2.93 0.13; Ta -2.07 -2.70 1.05"}, "cell 3": {"from_its_crystal_eV": 0.86, "charge_correction_in_that_eV": 0.25, "film's_bonds_changed": {"broken": {"Ta–O": 1}}, "neighbours_Å": "O 2.33, O 2.35, O 2.51, O 2.62", "guest's_Bader_charge_e": 1.18, "cell's_moment_μB": 1.0, "guest's_Hirshfeld_moment_μB": 0.4, "highest_filled_level": {"over_the_film's_valence_edge_eV": 0.23, "share_on_the_guest": 0.36}, "lowest_empty_level": {"over_the_film's_valence_edge_eV": 0.92, "share_on_the_guest": 0.39}}}}, "+3": {"mean_from_its_crystal_eV": {"r²SCAN": 1.02, "r²SCAN+rVV10": 0.77, "PBEsol": 1.1}, "mean_from_the_free_atom_eV": {"r²SCAN": -1.06, "r²SCAN+rVV10": -1.58, "PBEsol": -1.28, "HSE06": -1.22, "DD-PBE0": -1.19}, "r²SCAN_lowest_sites": {"cell 1": {"charge_correction_in_that_eV": 0.66, "film's_bonds_changed": {"broken": {"Ta–O": 4}, "made": {"Ta–O": 5}}, "neighbours_Å": "O 2.09, O 2.15, O 2.18, O 2.21", "guest's_Bader_charge_e": 1.7, "cell's_moment_μB": 0, "lowest_empty_level": {"over_the_film's_valence_edge_eV": 2.16, "share_on_the_guest": 0.36}}, "cell 2": {"from_its_crystal_eV": 1.02, "charge_correction_in_that_eV": 0.54, "film's_bonds_changed": {"broken": {"Ta–O": 1}, "made": {"Ta–O": 1}}, "neighbours_Å": "O 2.19, O 2.24, O 2.27, O 2.44, O 2.48, O 2.60", "guest's_Bader_charge_e": 1.73, "cell's_moment_μB": 0, "lowest_empty_level": {"over_the_film's_valence_edge_eV": 1.65, "share_on_the_guest": 0.36}, "atoms_within_3.6_Å_of_the_guest_xyz": "O 0.10 -2.02 0.84; O -1.93 0.82 -0.76; O 0.09 2.23 -0.41; O 2.23 0.94 0.33; O 0.93 -0.96 -2.08; O -2.04 -0.75 1.43; O 0.87 0.37 2.75; O 2.96 -1.22 -0.51; O -1.57 1.77 2.29; Ta -1.70 2.91 -0.94; Ta 1.93 2.93 0.11; Ta -2.20 -2.64 1.05"}, "cell 3": {"from_its_crystal_eV": 0.73, "charge_correction_in_that_eV": 0.51, "film's_bonds_changed": {"broken": {"Ta–O": 1}, "made": {"Ta–O": 1}}, "neighbours_Å": "O 2.12, O 2.13, O 2.24, O 2.34, O 2.46, O 2.57", "guest's_Bader_charge_e": 1.71, "cell's_moment_μB": 0, "lowest_empty_level": {"over_the_film's_valence_edge_eV": 2.55, "share_on_the_guest": 0.32}}}}}, "charges_with_no_value": {"0": "In r²SCAN an electron lies in the film, away from the guest, in most or all of the cells."}, "doubts": ["Some of these results are doubtful; see the notes after them."], "notes_on_the_results": {"doubts": ["At charge +1 in cell 1, the film ends 0.21 eV lower in r²SCAN once the guest is taken out again, and that gain isn't counted.", "At charge +2 in cell 1, the film ends 0.21 eV lower in r²SCAN once the guest is taken out again, and that gain isn't counted.", "At charge +3 in cell 1, the film ends 0.21 eV lower in r²SCAN once the guest is taken out again, and that gain isn't counted."]}, "run_times": ["the guest's starting places, by geometry alone, 3 runs: 6 to 7 s each on 4 vCPUs (AMD EPYC 9755).", "relaxations with a learned potential, and not DFT, 24 runs (106 atoms): 6 to 23 s each on one shared H100.", "relaxations at each charge, in r²SCAN at the searches' cutoff, in our DFT code, 3 runs (106 atoms): 56 to 87 s each on one H100.", "relaxations at each charge, in r²SCAN at the searches' cutoff, in our DFT code, 9 runs (106 atoms): 223 to 718 s each on 4 vCPUs (AMD EPYC 9755).", "relaxations of the film with the guest taken out, in r²SCAN at the searches' cutoff, in our DFT code, 7 runs (105 atoms): 127 to 404 s each on 4 vCPUs (AMD EPYC 9755).", "single points in r²SCAN, with the search for lower states, in our DFT code, 4 runs (105 atoms): 106 to 325 s each on 8 vCPUs (AMD EPYC 9755).", "single points in r²SCAN, then r²SCAN+rVV10, then PBEsol, with the search for lower states, in our DFT code, 12 runs (105 to 106 atoms): 105 to 548 s each on 8 vCPUs (AMD EPYC, AMD EPYC 9755).", "single points in HSE06, then DD-PBE0, with the search for lower states, in our DFT code, 3 runs (105 atoms): 15 to 18 s each on one H200.", "single points in HSE06, then DD-PBE0, with the search for lower states, in our DFT code, 9 runs (106 atoms): 17 to 44 s each on one H100.", "the free atom in r²SCAN, in our DFT code (1 atoms): 1,729 s on 8 vCPUs (Intel Xeon).", "the free atom in r²SCAN+rVV10, in our DFT code (1 atoms): 663 s on 8 vCPUs (AMD EPYC).", "the free atom in PBEsol, in our DFT code (1 atoms): 1,357 s on 8 vCPUs (Intel Xeon).", "the free atom in HSE06, in our DFT code (1 atoms): 475 s on 8 vCPUs (Intel Xeon).", "the free atom in DD-PBE0, in our DFT code (1 atoms): 306 s on 8 vCPUs (AMD EPYC 9755).", "the guest's own crystal, relaxed in r²SCAN, in our DFT code (2 atoms): 27 s on 8 vCPUs (AMD EPYC).", "the guest's own crystal, relaxed in r²SCAN+rVV10, in our DFT code (2 atoms): 35 s on 8 vCPUs (Intel Xeon).", "the guest's own crystal, relaxed in PBEsol, in our DFT code (2 atoms): 21 s on 8 vCPUs (Intel Xeon)."]}